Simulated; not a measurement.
{"formula": "TaCl3", "space_group": "C2/m", "property": "formation and cohesive energy", "units": {"formation energy": "eV per atom", "cohesive energy": "eV per atom"}, "notes": ["These energies are for 0 K, without zero-point motion, and without spin–orbit coupling unless their method names it.", "The starting structure is a calculated one from the Alexandria database, with 8 atoms in the primitive cell.", "We have no measured structure of TaCl₃. This layered one is hypothetical, and may not be the solid that was measured.", "Each ground state has the lowest of a few collinear magnetic orders, which needn't be the real crystal's.", "A method without structure_from relaxed the crystal itself. Its time sums all of its runs on this crystal, with any search of magnetic orders. A method with structure_from starts from that ground state, whose runs its time leaves out, and so does one with relaxed_again_from, which then relaxes the crystal by its own method. Runs on elements and free atoms, which many crystals share, are mostly left out too. Machines differ, so like runs' times can differ severalfold. K-points are counted before symmetry."], "calculated": {"learned potentials": [{"method": "MACE-MPA-0 (a learned potential that was trained on PBE), at its own relaxed structure and not DFT's", "program": "UPET 0.3.1; MACE 0.3.16; ASE 3.30", "values": {"formation energy": -1.154}, "vCPU_hours": 0.57, "longest_run": "The learned potentials MACE-MPA-0, PET-MAD, PET-OMat and PET-OMATPES, relaxation in each (36 atoms): 79 s on 4 vCPUs (AMD EPYC)", "time_is_shared_with": ["PET-MAD", "PET-OMATPES", "PET-OMat"]}, {"method": "PET-MAD (a learned potential that was trained on r²SCAN), at its own relaxed structure and not DFT's", "program": "UPET 0.3.1; MACE 0.3.16; ASE 3.30", "values": {"formation energy": -1.417}, "vCPU_hours": 0.57, "longest_run": "The learned potentials MACE-MPA-0, PET-MAD, PET-OMat and PET-OMATPES, relaxation in each (36 atoms): 79 s on 4 vCPUs (AMD EPYC)", "time_is_shared_with": ["PET-OMATPES", "PET-OMat", "MACE-MPA-0"]}, {"method": "PET-OMat (a learned potential that was trained on PBE), at its own relaxed structure and not DFT's", "program": "UPET 0.3.1; MACE 0.3.16; ASE 3.30", "values": {"formation energy": -1.158}, "vCPU_hours": 0.57, "longest_run": "The learned potentials MACE-MPA-0, PET-MAD, PET-OMat and PET-OMATPES, relaxation in each (36 atoms): 79 s on 4 vCPUs (AMD EPYC)", "time_is_shared_with": ["PET-MAD", "PET-OMATPES", "MACE-MPA-0"]}, {"method": "PET-OMATPES (a learned potential that was trained on r²SCAN), at its own relaxed structure and not DFT's", "program": "UPET 0.3.1; MACE 0.3.16; ASE 3.30", "values": {"formation energy": -1.432}, "vCPU_hours": 0.57, "longest_run": "The learned potentials MACE-MPA-0, PET-MAD, PET-OMat and PET-OMATPES, relaxation in each (36 atoms): 79 s on 4 vCPUs (AMD EPYC)", "time_is_shared_with": ["PET-MAD", "PET-OMat", "MACE-MPA-0"]}], "the local density approximation": [{"method": "LDA", "program": "our DFT code", "notes": ["Its PAW files were made for PBE, and in tests two programs' LDA formation energies typically differed by 0.01 eV per atom, and by 0.02 in oxides."], "values": {"formation energy": -1.435}, "magnetic_order": "none", "vCPU_hours": 0.39, "longest_run": "Our DFT code, LDA relaxation (8 atoms, 216 k-points, 9 steps): 35 s on 16 vCPUs (Intel Xeon)"}], "GGAs": [{"method": "BLYP", "program": "our DFT code", "caution": "Some of these results are doubtful; see the notes after them.", "values": {"formation energy": -1.255}, "magnetic_order": "none", "vCPU_hours": 0.53, "longest_run": "Our DFT code, BLYP relaxation, unconverged (8 atoms, 100 k-points, 30 steps): 2.6 min on 4 vCPUs (AMD EPYC)", "notes_on_the_results": {"notes": ["Its relaxation moved far from the starting structure, so its bonding may differ from the real crystal's.", "Its layers, chains or molecules are all but unbound in this functional, so its volume probably depends on where the relaxation stopped."]}}, {"method": "PBE", "program": "VASP 6.6.1", "values": {"formation energy": -1.206}, "magnetic_order": "none"}, {"method": "PBE", "program": "our DFT code", "values": {"formation energy": -1.216}, "magnetic_order": "none", "vCPU_hours": 0.25, "longest_run": "Our DFT code, PBE relaxation (8 atoms, 100 k-points, 15 steps): 35 s on 4 vCPUs (AMD EPYC)"}, {"method": "PBEsol", "program": "our DFT code", "values": {"formation energy": -1.266}, "magnetic_order": "none", "vCPU_hours": 0.24, "longest_run": "Our DFT code, PBEsol relaxation (8 atoms, 100 k-points, 10 steps): 24 s on 4 vCPUs (AMD EPYC)"}, {"method": "PBEsol", "program": "VASP 6.6.1", "values": {"formation energy": -1.256}, "magnetic_order": "none"}, {"method": "revPBE", "program": "our DFT code", "caution": "Some of these results are doubtful; see the notes after them.", "values": {"formation energy": -1.118}, "magnetic_order": "none", "vCPU_hours": 0.27, "longest_run": "Our DFT code, revPBE relaxation (8 atoms, 100 k-points, 21 steps): 79 s on 4 vCPUs (AMD EPYC)", "notes_on_the_results": {"notes": ["Its relaxation moved far from the starting structure, so its bonding may differ from the real crystal's.", "Its layers, chains or molecules are all but unbound in this functional, so its volume probably depends on where the relaxation stopped."]}}, {"method": "RPBE", "program": "our DFT code", "values": {"formation energy": -1.125}, "magnetic_order": "none", "vCPU_hours": 0.25, "longest_run": "Our DFT code, RPBE relaxation (8 atoms, 100 k-points, 20 steps): 58 s on 4 vCPUs (AMD EPYC)"}], "GGAs with dispersion forces": [{"method": "BEEF-vdW", "program": "VASP 6.6.1", "values": {"formation energy": -1.273}, "magnetic_order": "none"}, {"method": "optB86b-vdW", "program": "VASP 6.6.1", "values": {"formation energy": -1.388}, "magnetic_order": "none"}, {"method": "optB88-vdW", "program": "VASP 6.6.1", "values": {"formation energy": -1.432}, "magnetic_order": "none"}, {"method": "PBE+D3", "program": "our DFT code", "values": {"formation energy": -1.285}, "magnetic_order": "none", "vCPU_hours": 0.21, "longest_run": "Our DFT code, PBE+D3 single point with band energies (8 atoms, 135 k-points, bands at 195 k-points): 31 s on 4 vCPUs (AMD EPYC)"}, {"method": "rev-vdW-DF2", "program": "VASP 6.6.1", "values": {"formation energy": -1.351}, "magnetic_order": "none"}, {"method": "revPBE+D3", "program": "our DFT code", "values": {"formation energy": -1.259}, "magnetic_order": "none", "vCPU_hours": 0.24, "longest_run": "Our DFT code, revPBE+D3 single point with band energies (8 atoms, 150 k-points, bands at 210 k-points): 31 s on 4 vCPUs (AMD EPYC)"}, {"method": "rVV10", "program": "VASP 6.6.1", "values": {"formation energy": -1.365}, "magnetic_order": "none"}, {"method": "vdW-DF-cx", "program": "VASP 6.6.1", "values": {"formation energy": -1.34}, "magnetic_order": "none"}, {"method": "vdW-DF2", "program": "VASP 6.6.1", "values": {"formation energy": -1.433}, "magnetic_order": "none"}, {"method": "vdW-DF3-opt2", "program": "VASP 6.6.1", "values": {"formation energy": -1.383}, "magnetic_order": "none"}, {"method": "BEEF-vdW, with its ensemble's spread", "program": "VASP 6.6.1", "relaxed_again_from": "r²SCAN+rVV10", "uncertainty_of_the_calculation": {"formation energy": 0.19}, "values": {"formation energy": -1.273}}], "meta-GGAs": [{"method": "LAK", "program": "VASP 6.6.1", "values": {"formation energy": -1.526}, "magnetic_order": "antiferromagnetic"}, {"method": "MS2", "program": "VASP 6.6.1", "values": {"formation energy": -1.226}, "magnetic_order": "none"}, {"method": "revTPSS", "program": "VASP 6.6.1", "notes": ["In our tests this functional took one or more elements, which it isn't run on, to energies that seem too low by over 0.1 eV per atom. A compound could do the same."], "values": {"formation energy": -1.167}, "magnetic_order": "none"}, {"method": "r²SCAN", "program": "our DFT code", "values": {"formation energy": -1.439, "cohesive energy": 4.4}, "magnetic_order": "none", "vCPU_hours": 0.23, "longest_run": "Our DFT code, r²SCAN single point (8 atoms, 63 k-points, spin-polarised, light settings): 16 s on 4 vCPUs (AMD EPYC)"}, {"method": "r²SCAN", "program": "VASP 6.6.1", "values": {"formation energy": -1.431, "cohesive energy": 4.36}, "magnetic_order": "none"}, {"method": "r²SCAN", "program": "ABINIT 10.8.3", "values": {"formation energy": -1.432}, "magnetic_order": "none"}, {"method": "r²SCAN+D3", "program": "our DFT code", "values": {"formation energy": -1.481}, "magnetic_order": "none", "vCPU_hours": 0.24, "longest_run": "Our DFT code, r²SCAN+D3 single point (8 atoms, 240 k-points): 20 s on 4 vCPUs (AMD EPYC)"}, {"method": "r²SCAN+D4", "program": "our DFT code", "values": {"formation energy": -1.493}, "magnetic_order": "none", "vCPU_hours": 0.33, "longest_run": "Our DFT code, r²SCAN+D4 single point (8 atoms, 48 k-points, spin-polarised): 19 s on 4 vCPUs (AMD EPYC)"}, {"method": "r²SCAN+rVV10", "program": "our DFT code", "values": {"formation energy": -1.499, "cohesive energy": 4.57}, "magnetic_order": "none", "vCPU_hours": 0.28, "longest_run": "Our DFT code, r²SCAN+rVV10 relaxation (8 atoms, 60 k-points, 4 steps): 22 s on 4 vCPUs (AMD EPYC)"}, {"method": "r²SCAN-L", "program": "VASP 6.6.1", "notes": ["In our tests this functional took one or more elements, which it isn't run on, to energies that seem too low by over 0.1 eV per atom. A compound could do the same."], "values": {"formation energy": -1.384}, "magnetic_order": "none"}, {"method": "SCAN", "program": "VASP 6.6.1", "values": {"formation energy": -1.399}, "magnetic_order": "none"}, {"method": "r²SCAN+rVV10, corrected for spin–orbit coupling", "program": "our DFT code", "structure_from": "r²SCAN+rVV10", "spin_orbit_shift_from": {"formation energy": "r²SCAN+rVV10+SOC in our DFT code", "cohesive energy": "r²SCAN+rVV10+SOC in our DFT code"}, "values": {"formation energy": -1.495, "cohesive energy": 4.43}, "vCPU_hours": 0.027, "longest_run": "Our DFT code, r²SCAN+rVV10+SOC single point with band energies (8 atoms, 64 k-points, bands at 12 k-points): 6 s on 16 vCPUs (AMD EPYC)"}, {"method": "r²SCAN, corrected for spin–orbit coupling", "program": "our DFT code", "structure_from": "r²SCAN", "spin_orbit_shift_from": {"formation energy": "r²SCAN+SOC in our DFT code", "cohesive energy": "r²SCAN+SOC in our DFT code"}, "values": {"formation energy": -1.436, "cohesive energy": 4.26}, "vCPU_hours": 0.022, "longest_run": "Our DFT code, r²SCAN+SOC single point with band energies (8 atoms, 63 k-points, bands at 11 k-points): 5 s on 16 vCPUs (AMD EPYC)"}], "hybrid functionals": [{"method": "B3LYP", "program": "our DFT code", "caution": "Some of these results are doubtful; see the notes after them.", "values": {"formation energy": -1.375}, "magnetic_order": "none", "vCPU_hours": 2.0, "longest_run": "Our DFT code, B3LYP relaxation (8 atoms, 45 k-points, 23 steps): 2.4 min on 16 vCPUs (AMD EPYC)", "notes_on_the_results": {"notes": ["Its relaxation moved far from the starting structure, so its bonding may differ from the real crystal's.", "Its layers, chains or molecules are all but unbound in this functional, so its volume probably depends on where the relaxation stopped."]}}, {"method": "HSE06", "program": "our DFT code", "values": {"formation energy": -1.327}, "magnetic_order": "none", "vCPU_hours": 1.6, "longest_run": "Our DFT code, HSE06 single point (8 atoms, 45 k-points, spin-polarised): 95 s on 16 vCPUs (AMD EPYC)"}, {"method": "HSE06+D3", "program": "our DFT code", "values": {"formation energy": -1.357}, "magnetic_order": "none", "vCPU_hours": 1.4, "longest_run": "Our DFT code, HSE06+D3 single point (8 atoms, 45 k-points, spin-polarised): 96 s on 16 vCPUs (AMD EPYC)"}, {"method": "HSEsol", "program": "our DFT code", "values": {"formation energy": -1.368}, "magnetic_order": "none", "vCPU_hours": 2.7, "longest_run": "Our DFT code, HSEsol relaxation (8 atoms, 45 k-points, 8 steps): 4.8 min on 16 vCPUs (AMD EPYC)"}, {"method": "PBE0", "program": "our DFT code", "values": {"formation energy": -1.338}, "magnetic_order": "none", "vCPU_hours": 1.7, "longest_run": "Our DFT code, PBE0 relaxation (8 atoms, 45 k-points, 11 steps): 87 s on 16 vCPUs (AMD EPYC)"}, {"method": "r²SCAN0", "program": "our DFT code", "values": {"formation energy": -1.492}, "magnetic_order": "none", "vCPU_hours": 1.5, "longest_run": "Our DFT code, r²SCAN0 single point (8 atoms, 45 k-points, spin-polarised): 2.0 min on 16 vCPUs (AMD EPYC)"}, {"method": "r²SCANh", "program": "our DFT code", "values": {"formation energy": -1.46}, "magnetic_order": "none", "vCPU_hours": 1.3, "longest_run": "Our DFT code, r²SCANh single point (8 atoms, 45 k-points, spin-polarised): 82 s on 16 vCPUs (AMD EPYC)"}, {"method": "HSE06, corrected for spin–orbit coupling", "program": "our DFT code", "structure_from": "HSE06", "spin_orbit_shift_from": {"formation energy": "r²SCAN+SOC in our DFT code"}, "values": {"formation energy": -1.323}, "vCPU_hours": 0.21, "longest_run": "Our DFT code, HSE06+SOC single point with band energies (8 atoms, 18 k-points, bands at 3 k-points): 42 s on 16 vCPUs (AMD EPYC)"}], "the RPA": [{"method": "RPA", "program": "VASP 6.6.1", "structure_from": "r²SCAN+rVV10", "uncertainty_of_the_calculation": {"formation energy": 0.03, "cohesive energy": 0.08}, "notes": ["The RPA's orbitals, r²SCAN's and not PBEsol's, were chosen here partly because they matched measured energies and volumes slightly better, in tests that may have included this crystal."], "values": {"formation energy": -1.35, "cohesive energy": 4.24}}]}, "without_a_value": [{"methods": ["HSE06 in VASP"], "why": "It gave no result. The structure did not settle into a minimum in HSE06."}, {"methods": ["AM05 in VASP"], "why": "It ran, and gave no value of this that we count. Its report says: Elemental Cl couldn't be calculated in AM05, so there is no formation energy."}, {"methods": ["OFR2 in VASP"], "why": "Our set-up doesn't run it."}, {"methods": ["AFQMC on cohesion"], "why": "Our set-up doesn't run it: AFQMC isn't set up for Ta, for want of an atomic dataset with which its Hartree–Fock and RPA parts are known to be sound."}, {"methods": ["diffusion Monte Carlo on cohesion, using Quantum ESPRESSO 7.5 only for DFT steps"], "why": "It gave no result. The calculation failed on TaCl₃ in C2/m. It has almost no gap in LDA, whose orbitals this tool takes, and the tool is set up only for a clear one."}]}